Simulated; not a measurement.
{"material": "amorphous SiO₂/largely crystalline HfO₂ with an oxide layer of 75% Nb and 25% Lu", "family": "dipole layers between amorphous silica and largely crystalline hafnia", "design": {"dopant": "Lu", "codopant": "Nb", "share": 75}, "added_cations_1e14_per_cm2": {"Lu": 1.81, "Nb": 5.44}, "method": "Learned potentials made this structure. NEP89 quenched the two films, and PET-MAD relaxed them, and then, with every mass set to 25 u, melted the middle of the stack at 5000 K, held it at 3200 K for 4.5 ps, cooled it to 1400 K in 9 ps and then to 100 K, and relaxed it. r²SCAN at 500 eV (PAW, Γ point, dipole correction) then relaxed it for up to 12 steps, towards 0.12 eV/Å. Atoms tagged 0 stayed where the potentials put them, and those tagged 2 moved as one body. The undoped stacks' and crystalline oxides' values were calculated beforehand in the DFT code, with the same PAW files. A threshold shift is the vacuum step of a blank, which is the same stack with a layer of HfO₂, less this stack's.", "check_against_measurements": "This method missed its check: for six elements, differences between mean shifts were 0.32 V off, where 0.25 was allowed and predicting no change gives 0.44. That supports a large change's direction, and not its size. The other quantities are unchecked. No measured shift was compared for Lu. No measured shift was compared for Nb.", "limits": "There is no silicon channel, gate metal or fixed charge, and the layer was put at the interface by hand. The potentials have no explicit long-range electrostatics. PET-MAD's energies favour large dipoles more than r²SCAN's do, so it probably exaggerates differences between layers. The slab's free faces can set its gap. The melt's height is fixed by an assumed volume for each oxide, which the added thickness mostly repeats.", "note": "This is one small glass. Its step scatters from glass to glass by 0.6 to 1.2 V, depending on the layer, so only the mean of many is a prediction. A state's shares are as the DFT code divides it among the atoms, and another division would give other shares.", "zero_of_the_shifts": "The blank only adds HfO₂ to HfO₂, which should shift nothing, yet its vacuum step lies 0.26 ± 0.05 V from that of the stack with no layer, for an unknown cause. So the zero of these shifts is unsure by about that much, and those from the blank were mostly more negative than the measured ones. This layer's mean shift is negative from the blank and positive from the stack with no layer, so the calculation doesn't show which way it moves a threshold.", "threshold_shift_of_all_cells_V": {"mean": -0.07, "standard_error": 0.066, "cells": 128, "mean_from_the_stack_with_no_layer": 0.194}, "r2SCAN": {"vacuum_step_hafnia_less_silica_eV": -1.316, "slab_gap_eV": 2.947, "highest_filled_state_shares": {"O": 0.95, "Si": 0.05, "Hf": 0.0, "Nb": 0.0, "Lu": 0.0}, "lowest_empty_state_shares": {"O": 0.31, "Si": 0.01, "Hf": 0.02, "Nb": 0.66, "Lu": 0.0}, "threshold_shift_V": -0.101, "largest_force_left_eV_per_angstrom": 0.431, "dopants": {"Lu": {"effective_coordination_number": 5.51, "oxygen_bond_angstrom": 2.209, "share_of_its_oxygens_on_Si": 0.25, "share_of_its_oxygens_on_Hf": 0.67}, "Nb": {"effective_coordination_number": 4.64, "oxygen_bond_angstrom": 1.923, "share_of_its_oxygens_on_Si": 0.28, "share_of_its_oxygens_on_Hf": 0.48}}, "Si_O_Si_bridges": 42, "oxygens_on_one_Si": 13, "O_O_bonds": 0}, "structure_from_the_learned_potentials": {"cell_angstrom": [10.5, 10.5, 30.0], "elements": "O O O O O O Si O O O O O Si Si O O Si O O Si O O Si Si O O O Si O Si Si O O O O O Si O O O Si O O Si Si Si O Si Si Si Si Si O O Si Si O O O O O Si O O Si O O O O O O O Hf O Hf Hf O Hf Hf Hf O Hf O O O O O O O Hf Hf O Hf Hf O O O O Hf O O O Hf O O O O Hf O O O O O Hf O O O Hf Hf Hf O Hf O O O Hf Hf O O O O O O O O O O Hf Hf O O O Hf O O O Nb O O Nb O O O O O Nb Nb O O O Nb O O Nb Lu O O O O Lu", "tags": "11011101000011110100001111110101011001101010001011111001111110011000000121112121222212212121211121221121211211122111211112222122112212222121112211111111111111111111111111", "positions_angstrom": [[9.021, 3.775, 11.499], [2.79, 10.328, 10.741], [5.738, 10.232, 6.513], [3.849, 6.875, 14.955], [4.009, 4.566, 9.98], [5.208, 9.586, 10.672], [6.43, 6.566, 7.742], [4.504, 1.812, 10.436], [1.25, 0.537, 7.626], [0.655, 1.933, 5.506], [3.642, 8.702, 6.952], [6.142, 5.999, 9.263], [5.928, 2.459, 17.19], [4.682, 6.099, 10.041], [10.063, 1.31, 9.292], [4.818, 3.509, 16.737], [0.728, 7.141, 8.143], [2.16, 2.35, 9.643], [9.621, 7.134, 5.596], [8.644, 1.46, 8.481], [10.139, 5.967, 7.9], [3.02, 0.403, 5.834], [6.452, 3.066, 13.457], [9.429, 10.452, 12.213], [4.674, 6.855, 11.485], [8.51, 1.211, 11.838], [7.984, 5.863, 12.883], [3.427, 3.059, 10.439], [0.461, 9.756, 5.401], [8.383, 7.511, 12.51], [0.999, 1.764, 8.663], [5.53, 4.304, 13.949], [2.16, 6.698, 7.49], [0.973, 7.273, 9.745], [6.563, 2.986, 11.829], [4.944, 6.432, 7.027], [1.363, 0.512, 6.01], [7.781, 2.382, 9.522], [8.637, 7.928, 14.112], [7.773, 0.113, 8.255], [4.214, 0.243, 10.036], [8.379, 9.39, 6.084], [3.368, 1.789, 18.828], [7.14, 9.61, 7.141], [4.124, 10.233, 6.891], [3.674, 7.267, 7.662], [5.419, 0.933, 16.904], [10.28, 2.947, 6.491], [0.83, 6.968, 11.324], [8.916, 9.313, 14.836], [1.762, 9.91, 11.875], [7.977, 2.578, 11.119], [2.894, 3.324, 11.941], [0.056, 8.493, 7.547], [9.87, 8.713, 6.094], [5.316, 8.364, 11.848], [0.389, 0.12, 11.522], [1.116, 7.408, 14.664], [6.013, 1.676, 14.111], [9.787, 10.39, 13.871], [3.188, 1.45, 15.119], [9.252, 5.818, 6.544], [8.962, 2.128, 7.029], [6.805, 7.934, 12.175], [8.848, 4.523, 12.965], [9.746, 4.379, 5.9], [3.961, 7.389, 9.257], [6.796, 8.162, 7.805], [7.65, 5.815, 6.949], [4.055, 0.388, 8.384], [0.745, 3.134, 7.806], [1.724, 8.242, 12.041], [5.18, 6.67, 23.069], [8.639, 0.817, 17.408], [5.07, 0.355, 19.077], [5.279, 5.692, 19.233], [5.18, 2.786, 24.542], [6.953, 8.434, 20.447], [3.43, 4.082, 24.172], [3.457, 3.112, 20.458], [1.68, 2.787, 24.545], [6.931, 9.334, 24.17], [10.43, 0.304, 22.784], [6.93, 2.833, 22.588], [3.634, 7.16, 18.95], [5.183, 8.039, 24.54], [5.18, 10.479, 24.594], [0.001, 1.892, 18.979], [3.428, 2.832, 22.588], [10.475, 7.197, 16.608], [3.43, 9.333, 24.17], [3.09, 9.152, 15.616], [6.928, 4.083, 24.172], [10.496, 3.281, 20.473], [6.249, 2.168, 18.771], [1.744, 4.268, 20.793], [3.43, 0.305, 22.78], [8.652, 4.215, 20.601], [8.678, 6.669, 23.07], [10.434, 8.083, 22.584], [0.282, 9.922, 19.438], [8.556, 1.696, 20.85], [10.43, 9.33, 24.171], [5.18, 9.471, 20.635], [3.431, 5.555, 22.783], [2.92, 9.882, 19.452], [7.016, 10.114, 19.155], [1.68, 6.669, 23.068], [8.729, 9.42, 20.796], [5.239, 4.262, 20.783], [10.473, 4.674, 18.956], [8.681, 8.038, 24.541], [8.68, 10.48, 24.599], [6.898, 3.172, 20.467], [1.725, 1.701, 20.864], [6.929, 4.574, 18.831], [10.431, 2.83, 22.59], [10.328, 8.208, 20.489], [8.925, 0.407, 19.385], [4.426, 4.886, 15.409], [10.307, 7.308, 18.698], [5.181, 1.42, 23.07], [3.431, 8.082, 22.586], [1.68, 5.228, 24.595], [5.18, 5.229, 24.597], [8.658, 5.704, 18.965], [1.68, 1.419, 23.072], [8.682, 2.788, 24.545], [6.955, 7.1, 18.993], [5.112, 1.633, 20.895], [8.676, 5.228, 24.598], [6.929, 5.555, 22.782], [1.683, 7.254, 20.854], [6.934, 8.083, 22.585], [1.68, 8.037, 24.539], [6.933, 0.307, 22.782], [1.681, 10.478, 24.598], [3.552, 8.33, 20.563], [10.429, 4.083, 24.174], [9.787, 9.006, 16.157], [5.179, 6.945, 20.939], [8.774, 6.884, 20.851], [8.682, 1.42, 23.073], [10.428, 5.555, 22.784], [2.041, 10.128, 13.497], [9.819, 6.912, 11.784], [3.774, 7.678, 17.005], [10.224, 1.962, 15.598], [7.635, 10.29, 15.15], [1.663, 0.809, 18.851], [1.949, 6.848, 17.129], [4.747, 9.089, 17.624], [1.648, 5.689, 11.898], [2.606, 4.508, 14.62], [10.342, 4.624, 13.6], [2.672, 8.118, 14.095], [1.466, 1.026, 14.945], [4.489, 8.928, 13.164], [1.176, 2.269, 13.594], [8.034, 3.388, 13.899], [8.462, 1.536, 15.79], [9.066, 5.948, 16.94], [1.497, 0.632, 17.002], [1.629, 4.134, 13.129], [4.937, 0.157, 14.992], [7.308, 2.881, 16.427], [8.819, 9.065, 11.833], [4.966, 6.171, 17.033], [3.551, 4.576, 18.982], [1.786, 5.753, 19.172]]}, "structure_after_r2SCAN": {"cell_angstrom": [10.5, 10.5, 30.0], "elements": "O O O O O O Si O O O O O Si Si O O Si O O Si O O Si Si O O O Si O Si Si O O O O O Si O O O Si O O Si Si Si O Si Si Si Si Si O O Si Si O O O O O Si O O Si O O O O O O O Hf O Hf Hf O Hf Hf Hf O Hf O O O O O O O Hf Hf O Hf Hf O O O O Hf O O O Hf O O O O Hf O O O O O Hf O O O Hf Hf Hf O Hf O O O Hf Hf O O O O O O O O O O Hf Hf O O O Hf O O O Nb O O Nb O O O O O Nb Nb O O O Nb O O Nb Lu O O O O Lu", "tags": "11011101000011110100001111110101011001101010001011111001111110011000000121112121222212212121211121221121211211122111211112222122112212222121112211111111111111111111111111", "positions_angstrom": [[9.01, 3.879, 11.334], [2.769, 10.444, 10.723], [5.738, 10.232, 6.513], [3.926, 7.104, 14.891], [4.006, 4.586, 9.887], [5.194, 9.606, 10.606], [6.43, 6.566, 7.742], [4.522, 1.855, 10.406], [1.25, 0.537, 7.626], [0.655, 1.933, 5.506], [3.642, 8.702, 6.952], [6.142, 5.999, 9.263], [6.229, 2.839, 17.154], [4.688, 6.097, 10.021], [10.058, 1.317, 9.284], [5.079, 3.861, 16.74], [0.728, 7.141, 8.143], [2.159, 2.37, 9.638], [9.621, 7.134, 5.596], [8.644, 1.46, 8.481], [10.139, 5.967, 7.9], [3.02, 0.403, 5.834], [6.61, 3.201, 13.454], [9.34, 10.578, 12.12], [4.757, 6.844, 11.457], [8.404, 1.284, 11.669], [8.018, 5.975, 12.748], [3.44, 3.097, 10.396], [0.461, 9.756, 5.401], [8.422, 7.62, 12.438], [0.999, 1.764, 8.663], [5.626, 4.386, 13.941], [2.16, 6.698, 7.49], [0.999, 7.322, 9.721], [6.566, 3.096, 11.817], [4.944, 6.432, 7.027], [1.363, 0.512, 6.01], [7.75, 2.456, 9.424], [8.683, 8.04, 14.038], [7.773, 0.113, 8.255], [4.209, 0.286, 10.021], [8.379, 9.39, 6.084], [3.548, 2.349, 18.807], [7.14, 9.61, 7.141], [4.124, 10.233, 6.891], [3.674, 7.267, 7.662], [5.612, 1.335, 17.01], [10.28, 2.947, 6.491], [0.894, 7.076, 11.308], [8.857, 9.43, 14.786], [1.708, 10.078, 11.841], [7.934, 2.692, 11.014], [2.969, 3.441, 11.897], [0.056, 8.493, 7.547], [9.87, 8.713, 6.094], [5.318, 8.387, 11.776], [0.346, 0.325, 11.54], [1.163, 7.428, 14.537], [6.433, 1.803, 14.234], [9.469, 10.628, 13.778], [3.52, 1.583, 14.998], [9.252, 5.818, 6.544], [8.962, 2.128, 7.029], [6.825, 8.083, 12.168], [8.942, 4.667, 12.786], [9.746, 4.379, 5.9], [3.961, 7.389, 9.257], [6.796, 8.162, 7.805], [7.65, 5.815, 6.949], [4.055, 0.388, 8.384], [0.745, 3.134, 7.806], [1.674, 8.423, 11.985], [5.372, 7.198, 22.982], [8.799, 1.004, 17.275], [5.284, 0.936, 19.185], [5.478, 6.184, 19.107], [5.372, 3.314, 24.456], [7.155, 8.926, 20.364], [3.622, 4.61, 24.086], [3.628, 3.686, 20.392], [1.872, 3.315, 24.458], [7.124, 9.862, 24.083], [10.622, 0.832, 22.697], [7.122, 3.361, 22.501], [3.869, 7.707, 18.79], [5.375, 8.567, 24.453], [5.372, 11.007, 24.508], [0.191, 2.367, 18.864], [3.62, 3.36, 22.501], [10.637, 7.483, 16.464], [3.622, 9.861, 24.083], [2.9, 9.348, 15.534], [7.12, 4.611, 24.086], [10.652, 3.755, 20.376], [6.589, 2.639, 18.744], [1.902, 4.758, 20.735], [3.622, 0.833, 22.694], [8.857, 4.768, 20.564], [8.87, 7.197, 22.984], [10.626, 8.611, 22.497], [0.534, 10.412, 19.375], [8.781, 2.226, 20.743], [10.623, 9.858, 24.084], [5.372, 9.969, 20.634], [3.624, 6.083, 22.696], [3.252, 10.398, 19.3], [7.166, 10.593, 19.132], [1.872, 7.197, 22.981], [8.939, 9.934, 20.668], [5.433, 4.776, 20.679], [10.647, 5.134, 18.875], [8.873, 8.566, 24.454], [8.872, 11.008, 24.512], [7.133, 3.724, 20.4], [1.896, 2.178, 20.783], [7.132, 5.073, 18.758], [10.623, 3.358, 22.504], [10.513, 8.702, 20.382], [9.115, 0.901, 19.257], [4.56, 5.124, 15.359], [10.461, 7.777, 18.602], [5.374, 1.948, 22.983], [3.624, 8.61, 22.499], [1.872, 5.756, 24.509], [5.372, 5.757, 24.51], [8.844, 6.206, 18.886], [1.872, 1.947, 22.985], [8.874, 3.316, 24.458], [7.126, 7.604, 18.895], [5.317, 2.175, 20.838], [8.869, 5.756, 24.512], [7.121, 6.083, 22.696], [1.887, 7.784, 20.756], [7.126, 8.611, 22.498], [1.872, 8.565, 24.452], [7.125, 0.835, 22.695], [1.873, 11.006, 24.511], [3.764, 8.81, 20.456], [10.621, 4.611, 24.087], [9.957, 9.267, 15.956], [5.348, 7.447, 20.836], [8.937, 7.418, 20.781], [8.874, 1.948, 22.986], [10.62, 6.083, 22.698], [2.015, 10.289, 13.447], [9.882, 6.99, 11.759], [3.908, 7.936, 16.809], [10.322, 2.063, 15.449], [7.567, 10.253, 15.303], [1.888, 1.313, 18.824], [2.067, 7.119, 17.065], [5.036, 9.33, 16.977], [1.814, 5.877, 11.898], [2.729, 4.689, 14.638], [10.447, 4.729, 13.392], [2.673, 8.301, 13.996], [1.797, 1.184, 14.955], [4.392, 8.934, 13.012], [1.416, 2.438, 13.65], [8.189, 3.57, 13.781], [8.586, 1.7, 15.614], [9.186, 6.322, 16.877], [1.778, 1.094, 16.967], [1.776, 4.292, 13.121], [5.305, 0.262, 15.234], [7.59, 3.161, 16.349], [8.878, 9.134, 11.701], [5.13, 6.452, 16.926], [3.71, 5.108, 18.917], [1.929, 6.255, 19.107]]}, "run_times": ["melt and quench of 2 cells with the learned potential PET-MAD, 64 runs (170 atoms): 2,197 to 5,024 s each on 4 vCPUs (AMD EPYC, Intel Xeon).", "r²SCAN relaxation, 128 runs (170 atoms): 110 to 1,292 s each on 16 vCPUs (AMD EPYC, Intel Xeon).", "HSE06 single point, 4 runs (170 atoms): 473 to 808 s each on 16 vCPUs (AMD EPYC, Intel Xeon)."]}